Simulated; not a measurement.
{"formula": "Hf4Co2Bi5", "space_group": "P2/m", "property": "relaxed structure and formation energy", "method": {"name": "r²SCAN+rVV10", "program": "our DFT code", "known_error": "On layered crystals in our tests, it missed measured formation enthalpies by 0.08 eV per atom and volumes by 1.9% on average. Its competing phases and elements may have used any of our builds. Put on one zero, their energies agreed within 0.13 meV per atom in nine of ten, but about one magnetic run in fifty ended in another state."}, "notes": ["A learned potential took the relaxation's first steps, and DFT finished it. No distortion of lower symmetry was looked for, except any that an order of spins or orbitals brings, so the crystal may be unstable against one.", "The values with spin–orbit coupling rest on a further run, with no atom moved and the spins started along c. All the others leave it out. In our tests on six compounds, our DFT code and VASP differed by 0.01 eV per atom on average in the coupling's effect on the formation energy.", "The hull is built from a list of measured and predicted phases of these elements, in the same method. Most of those were relaxed by a learned potential and then loosely by DFT, which in a few left the potential's cell as it was.", "In our tests the cohesive energies of 22 transition metals missed by 0.4 eV per atom on average, and a compound carries its elements' errors in proportion.", "Without spin–orbit coupling, which lowers free atoms of Tl, Pb, Bi and Po, the cohesive energy is too high.", "The states at the Fermi level are averaged over about 0.1 eV.", "A label such as Hf1 counts that element's sites, in the structure's order.", "Our list of phases has no other structure of this formula, so none was compared.", "r²SCAN puts the magnetic metals Cr, Fe and Co too low in energy beside many of their compounds, so one that has been made can seem unstable, most of all where that element is among its competing phases. In our tests, the formation energies of CoSb, Co₂P, Zr₂Co, HfCo₂, FeGe, FeSi and Cr₃Si lay about 0.1 to 0.2 eV per atom above measured ones, but those of Pt's alloys with Cr or Fe (CrPt₃, FePt, FePt₃ and Fe₃Pt) lay about as far below."], "caution": "Some of these results are doubtful; see the notes after them.", "structure": {"cell": {"a": 8.516, "b": 3.351, "c": 11.299, "beta": 113.61}, "sites": [["Hf", "2m", 0.0416, 0, 0.7907], ["Hf", "2m", 0.202, 0, 0.5489], ["Co", "2n", 0.0163, 0.5, 0.6166], ["Bi", "1b", 0, 0.5, 0], ["Bi", "2n", 0.3008, 0.5, 0.3536], ["Bi", "2n", 0.3584, 0.5, 0.8067]], "relaxed_in": "r²SCAN+rVV10", "before_relaxation": {"source": "a calculated one from the Alexandria database", "space_group": "P2/m", "cell": {"a": 8.689, "b": 3.358, "c": 11.478, "beta": 111.4}, "sites": [["Hf", "2m", 0.0233, 0, 0.7812], ["Hf", "2m", 0.1972, 0, 0.547], ["Co", "2n", 0.0092, 0.5, 0.613], ["Bi", "1b", 0, 0.5, 0], ["Bi", "2n", 0.3112, 0.5, 0.3557], ["Bi", "2n", 0.3403, 0.5, 0.8011]]}}, "values": {"formation_energy_eV_per_atom": -0.154, "energy_above_hull_meV_per_atom": 143, "cohesive_energy_eV_per_atom": 4.65, "band_gap_eV": 0.0, "states_at_fermi_level_per_eV_per_atom": 0.45, "unenhanced_sommerfeld_coefficient_mJ_per_K2_per_mol_of_atoms": 1.05, "density_g_per_cm3": 10.55, "volume_Å3_per_atom": 26.86, "magnetic_order": "antiferromagnetic", "kind_of_order_is_decided_in_this_method": true, "net_moment_μB_per_formula_unit": 0.0, "formation_energy_with_spin_orbit_eV_per_atom": -0.141, "band_gap_with_spin_orbit_eV": 0.0, "states_at_fermi_level_with_spin_orbit_per_eV_per_atom": 0.5, "dimensions_of_bonding": 2, "is_polar": false, "nearest_neighbours_Å": {"Hf–Co": 2.53, "Co–Bi": 2.84, "Hf–Bi": 3.03}, "neighbours": {"Hf1": "2 Co at 2.53 Å (83° apart), 6 Bi (2 at 3.03, 2 at 3.12 and 2 at 3.19 Å) and 4 Hf (2 at 3.35, 1 at 3.51 and 1 at 3.56 Å)", "Hf2": "4 Co (2 at 2.62 and 2 at 2.64 Å), 4 Bi (2 at 3.14 and 2 at 3.16 Å) and 5 Hf at 3.16 to 3.56 Å", "Co": "6 Hf (2 at 2.53, 2 at 2.62 and 2 at 2.64 Å), 1 Co at 2.54 Å and 2 Bi at 2.84 and 2.85 Å", "Bi1": "4 Hf at 3.03 Å and 2 Bi at 3.35 Å", "Bi2": "1 Co at 2.85 Å, 4 Hf (2 at 3.14 and 2 at 3.19 Å) and 2 Bi at 3.35 Å", "Bi3": "1 Co at 2.84 Å, 4 Hf (2 at 3.12 and 2 at 3.16 Å) and 2 Bi at 3.35 Å"}, "lowest_mixture_of_other_formulas": [{"formula": "HfCoBi", "space_group": "F-43m", "share_of_atoms": 0.545, "formation_energy_eV_per_atom": -0.343, "structure_is_by_analogy": true}, {"formula": "HfBi2", "space_group": "I4/mcm", "share_of_atoms": 0.234, "formation_energy_eV_per_atom": -0.211, "structure_is_from": "Alexandria"}, {"formula": "Hf8Bi9", "space_group": "P4/nmm", "share_of_atoms": 0.221, "formation_energy_eV_per_atom": -0.273, "structure_is_by_analogy": true}], "energy_above_that_mixture_meV_per_atom": 143}, "notes_on_the_results": {"notes": ["The strongest bonds, judged by their lengths, form layers, and the shortest contact between those is Bi–Bi at 3.67 Å.", "The formation energy is relative to hcp Hf, ferromagnetic fcc Co (lower in r²SCAN+rVV10 than its usual form) and rhombohedral Bi.", "DFT often gives a metal weak moments that the real one lacks, so this one's may not be real."]}, "run_times": {"relaxation_and_ground_state": ["The learned potential PET-OMat, first guess at the structure, which DFT may not use (11 atoms): 8 s on 4 vCPUs (Intel Xeon).", "Our DFT code, r²SCAN+rVV10 single point, 2 runs (11 atoms, 36 k-points, spin-polarised): 33 to 49 s each on 4 vCPUs (Intel Xeon).", "Our DFT code, r²SCAN+rVV10 single point, 19 runs (light settings): from 6 s (11 atoms, 144 k-points) to 69 s (22 atoms, 72 k-points, spin-polarised) on 16 vCPUs, summing to 12 min.", "Our DFT code, r²SCAN+rVV10 relaxation, 6 runs: from 23 s (11 atoms, 140 k-points, 8 steps) to 2.6 min (22 atoms, 72 k-points, spin-polarised, 7 steps) on 16 vCPUs, summing to 7.1 min.", "Our DFT code, r²SCAN+rVV10 single point with band energies (22 atoms, 200 k-points, bands at 137 k-points, spin-polarised): 1.9 min on 16 vCPUs (AMD EPYC).", "Our DFT code, r²SCAN+rVV10 single point with density of states (22 atoms, 36 k-points, 288-point k-mesh for the density of states, spin-polarised): 78 s on 16 vCPUs (Intel Xeon).", "Our DFT code, r²SCAN+rVV10+SOC single point with density of states (22 atoms, 36 k-points, 288-point k-mesh for the density of states): 5.5 min on 16 vCPUs (Intel Xeon).", "Together these used 7.6 vCPU-hours."]}}